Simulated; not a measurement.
{"formula": "CuSb2", "space_group": "Pnnm", "property": "orbital make-up of the electronic states", "method": {"name": "r²SCAN, with Löwdin's projections of the states", "program": "our DFT code", "known_error": "In our tests on 61 crystals, our DFT code and VASP agreed within 0.05 eV on a centre and 1 point on a share nine times in ten, but another choice of orbitals often changes a share by 10 to 60% of itself, and typically moves a centre by 0.1 eV, or by 0.3 for an early metal's d and 0.7 for a metal's p."}, "notes": ["Our DFT code projects the states on free atoms' orbitals, made orthogonal by Löwdin's method, and our own script averages over energy, so counts and shares are approximate.", "A shell's centre is the mean energy of the middle 80% of its filled states, over all its element's atoms, and its marks are the means around their 10% and 90% points. Its count includes its share of the bonds, so a formally empty shell has one too.", "Energies are from the Fermi level, and states are counted down to −12 eV, or −17 for Sb 5s and Sb 5p. A shell may have gaps between its marks, so its centre is a mean and needn't be a level. Weight in a distant band can pull a mark far out, and the centre too.", "Densities of states are of both spins, and are converged to about 5%, except beside narrow peaks and in dips. Those at the Fermi level are averaged over about 0.1 eV, so beside a steep edge they take in its tail.", "The rest of the states lies in shells that aren't named, such as most elements' outer s, or in no orbital, as between the atoms. Most metals' empty p shells aren't projected on, so their neighbours' counts and shares take in part of that weight.", "These states are calculated without spin–orbit coupling, which would split Sb 5p."], "structure": {"cell": {"a": 5.275, "b": 6.493, "c": 4.047}, "sites": [["Cu", "2a", 0, 0, 0], ["Sb", "4g", 0.2189, 0.3631, 0]], "relaxed_in": "r²SCAN", "starting_structure": "a calculated one from the Alexandria database"}, "values": {"filled_shells": {"Cu 3d": {"electrons_per_atom": 9.7, "centre_eV": -3.79, "lower_mark_eV": -4.6, "upper_mark_eV": -2.9}, "Sb 5s": {"electrons_per_atom": 1.8, "centre_eV": -9.23, "lower_mark_eV": -11.4, "upper_mark_eV": -3.5}, "Sb 5p": {"electrons_per_atom": 3.4, "centre_eV": -3.15, "lower_mark_eV": -6.8, "upper_mark_eV": -0.7}}, "states_at_the_fermi_level_per_eV_per_atom": 0.42, "mean_states_per_eV_per_atom_in_ranges_from_the_fermi_level": {"−1.5 to 0 eV": 0.46, "−0.3 to 0 eV": 0.47, "0 to 0.3 eV": 0.43, "0 to 1.5 eV": 0.46}, "shares_at_the_fermi_level_percent": {"Sb 5p": 74, "Cu 3d": 10, "Sb 5s": 9, "the rest": 6}, "states_at_the_fermi_level_per_eV_per_atom_of_its_element": {"Cu 3d": 0.13, "Sb 5s": 0.056, "Sb 5p": 0.47}}, "ground_state": {"method": "r²SCAN", "program": "our DFT code", "energy_above_hull_meV_per_atom": 88, "magnetic_order": "none"}, "notes_on_the_results": {"notes": ["Within 1.5 eV of the Fermi level the density of states, per eV and atom and averaged over about 0.1 eV, is highest (0.58) at −1.45 eV. Within 1.5 eV of the Fermi level it is lowest (0.39) at +0.65 eV."]}, "run_times": {"this_property": ["Our DFT code, r²SCAN single point with density of states (6 atoms, 378 k-points, 2,080-point k-mesh for the density of states): 19 s on 16 vCPUs (Intel Xeon)."]}}